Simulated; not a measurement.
{"formula": "HoPO4", "space_group": "I4_1/amd", "property": "the elastic constants, and the bulk, shear and Young's moduli", "method": {"name": "small strains, starting from the crystal as relaxed in optB86b-vdW", "program": "VASP 6.6.1", "run_in": "optB86b-vdW", "as_run": ["VASP strained the relaxed crystal, in optB86b-vdW."], "in_general": "The cell is strained slightly along each independent direction, its atoms are relaxed, and the elastic constants are read from the stresses, in the ground state's own method and magnetic order. The moduli are Hill's means for a dense polycrystal at 0 K. They say how a perfect crystal gives at first, and nothing of when it yields or breaks. Our DFT code, VASP or ABINIT gives the forces and stresses, and our own scripts fit the constants to them. Outside our DFT code they also relax the atoms, and they correct VASP's stress for its cutoff.", "caveats": ["Our PAW files hold the 4f electrons of Ho in the core, as those of a trivalent ion, so its 4f moments and levels are left out unless a method treats that shell by name."]}, "notes": ["VASP strained the relaxed crystal, in optB86b-vdW."], "caution": "Some of these results are doubtful; see the notes after them.", "structure": {"origin_choice": 2, "cell": {"a": 6.875, "c": 6.022}, "sites": [["Ho", "4a", 0, 0.75, 0.125], ["P", "4b", 0, 0.25, 0.375], ["O", "16h", 0, 0.0738, 0.2139]], "relaxed_in": "optB86b-vdW", "starting_structure": "a measured one from the Crystallography Open Database"}, "values": {"bulk_modulus_in_GPa": 154, "shear_modulus_in_GPa": 66, "Young's_modulus_in_GPa": 174}, "notes_on_the_results": {"notes": ["Elastic constants in GPa (atoms relaxed under strains of about 1%, x along a and y in the plane of a and b): C₁₁ = 290, C₁₂ = 31.9, C₁₃ = 101, C₃₃ = 372, C₄₄ = 77.2, C₆₆ = 17.8.", "A polycrystal, by Hill's mean: bulk modulus 154 GPa, shear modulus 66.4 GPa, Young's modulus 174 GPa, Poisson's ratio 0.31. The crystal is so anisotropic that the mean is only a rough guide, since Reuss's and Voigt's bounds put the shear modulus between 50.4 and 82.4 GPa."]}, "run_times": {"this_calculation": ["The learned potential PET-OMat, finite-difference Hessian to precondition DFT's relaxation, 4 runs (12 atoms): 8 to 10 s each on 4 vCPUs (AMD EPYC), summing to 36 s.", "VASP, optB86b-vdW relaxation in a fixed cell for the elastic constants, 4 runs (12 atoms, 5×5×5 k-mesh): from 1.8 min (2 steps) to 4.2 min (3 steps) on 16 vCPUs, summing to 10 min.", "Together these used 2.8 vCPU-hours."]}}